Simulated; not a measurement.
{"formula": "RbCaNpCl6", "space_group": "P-31c", "property": "Bader charges", "method": {"name": "r²SCAN+U (U = 1 eV on Np), with Bader's analysis of the density", "program": "our DFT code", "known_error": "In our tests on over 100 crystals, our DFT code's and VASP's mean charges of an element differed by 0.01 e in the median, and by about 0.3 e at most, in perchlorates, where our DFT code's match a calculation with all the electrons."}, "notes": ["A Bader charge is not an oxidation state: in a salt it's usually smaller, and in an alloy it also counts how the atoms share the space.", "Our own script averages the atoms' charges, and gives any maximum of the density on a bond between two like atoms of a non-metal or metalloid to those atoms.", "The values leave out spin–orbit coupling.", "The remaining notes are on the crystal's structure and ground state.", "The ground state's moments on neptunium are the spins alone, without the orbital moments that spin–orbit coupling brings. The real moments on neptunium, and their order, may be quite different, or they may vanish.", "With spin–orbit coupling a gap in r²SCAN+U is usually too narrow, so it needn't be nearer the real one than the gap without.", "r²SCAN+U can choose the wrong magnetic order, or give one to a crystal that really has none."], "caution": "The crystal's structure or ground state is in some doubt; see the notes after the results.", "structure": {"cell": {"a": 7.265, "c": 13.804}, "sites": [["Rb", "2b", 0, 0, 0], ["Ca", "2c", "1/3", "2/3", 0.25], ["Np", "2d", "2/3", "1/3", 0.25], ["Cl", "12i", -0.0028, 0.3685, 0.6405]], "relaxed_in": "r²SCAN+U (U = 1 eV on Np)", "starting_structure": "a calculated one from the Alexandria database"}, "values": {"mean_charges_e": {"Rb": 0.9, "Ca": 1.6, "Np": 2.12, "Cl": -0.77}, "mean_basin_volumes_Å3": {"Rb": 30.0, "Ca": 13.2, "Np": 21.5, "Cl": 37.4}}, "ground_state": {"method": "r²SCAN+U", "program": "our DFT code", "energy_above_hull_meV_per_atom": 41, "magnetic_order": "ferromagnetic", "kind_of_order_is_decided_in_this_method": false}, "notes_on_the_results": {"notes": ["The basins leave out 8% of the cell, where the density is under 0.001 electrons per bohr³.", "The remaining notes are on the crystal's structure and ground state.", "The magnetic order is undecided, since the lowest states are too close to rank with confidence. The spins lie 7.3 Å or more apart and hardly couple, so they would be paramagnetic at all but the lowest temperatures."]}, "run_times": {"this_property": ["Our DFT code, r²SCAN+U single point with Bader charges (18 atoms, 75 k-points, spin-polarised): 34 s on 16 vCPUs (Intel Xeon)."]}}